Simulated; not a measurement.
{"formula": "Ca2Ag", "space_group": "P-62m", "property": "plasma frequency and Fermi velocity", "method": {"name": "r²SCAN", "program": "The DFT code and BoltzTraP2 26.3.1", "known_error": "In our tests on 28 metals, its plasma frequencies missed the measured ones by 13% in the median and were mostly too high, most of all in the magnets Fe and FeSn, at 1.7 and 2.6 times the measured."}, "notes": ["BoltzTraP2 interpolated the bands from 1040 irreducible k-points. The sums over the Fermi surface are at 300 K, without spin–orbit coupling. The plasma frequency is Drude's, unscreened. All electrons are taken to have one mean free path λ, which isn't calculated. Correlations that make electrons heavier are left out."], "structure": {"cell": {"a": 8.236, "c": 4.684}, "sites": [["Ca", "3f", 0.4075, 0, 0], ["Ca", "3g", 0.7423, 0, 0.5], ["Ag", "1a", 0, 0, 0], ["Ag", "2d", "1/3", "2/3", 0.5]], "relaxed_in": "r²SCAN", "starting_structure": "a calculated one from the Alexandria database"}, "values": {"plasma_frequency_eV": 3.53, "rms_fermi_velocity_1e5_m_per_s": 4.39, "resistivity_times_mean_free_path_1e-16_ohm_m2": 18.4, "lowest_plasma_frequency_eV": 3.22, "highest_plasma_frequency_eV": 4.09, "resistivity_times_mean_free_path_along_best_axis_1e-16_ohm_m2": 14.6, "resistivity_times_mean_free_path_along_worst_axis_1e-16_ohm_m2": 21.1}, "ground_state": {"method": "r²SCAN", "program": "dft", "energy_above_hull_meV_per_atom": 22, "magnetic_order": "none"}, "notes_on_the_results": {"notes": ["The plasma frequency is 3.22 eV in the ab plane and 4.09 along c, with a root mean square of 3.53. On their own k-mesh, these sums have 0.76 states per eV and atom at the Fermi level.", "The resistivity times λ is 21.1 × 10⁻¹⁶ Ω m² in the ab plane and 14.6 along c, with a harmonic mean of 18.4.", "The remaining notes are on the crystal's structure and ground state.", "Another structure of this formula, one from Alexandria in space group Pnma, lies 12 meV per atom below the crystal."]}, "run_times": {"this_property": ["r²SCAN single point with band energies (9 atoms, 225 k-points, bands at 42 k-points): 33 s on 4 vCPUs (Intel Xeon).", "r²SCAN single point with band energies, 8 runs (9 atoms, 225 k-points): from 11 s (bands at 80 k-points) to 58 s (bands at 1,040 k-points) on 16 vCPUs (Intel Xeon), summing to 4.2 min.", "BoltzTraP2, band interpolation and Boltzmann transport, 5 runs (9 atoms, 7 bands): from 3 s (42 irreducible k-points) to 10 s (1,040 irreducible k-points) on 4 vCPUs (Intel Xeon), summing to 25 s.", "Together these used 72 vCPU-minutes."]}}